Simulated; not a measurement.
{"formula": "MgPaI6", "space_group": "C2/m", "property": "magnetic ground state among collinear orders", "method": {"name": "r²SCAN+rVV10", "program": "dft", "known_error": "On compounds of Ce, Yb and the actinides in our tests, it told rightly whether a magnet has a net moment or is an antiferromagnet in 29 of 41, and gave moments to 30 of 43 that have no magnetic order. Its competing phases and elements may have used any of our builds. Put on one zero, their energies agreed within 0.13 meV per atom in nine of ten, but about one magnetic run in fifty ended in another state."}, "notes": ["The moments are spins alone, and a site's is that within a sphere whose radius is about 0.4 of its atom's shortest bond.", "The values with spin–orbit coupling rest on a further run, with no atom moved and the spins started along c. All the others leave it out.", "Few compounds of Pa have been made, so a missing competing phase is likelier than usual.", "A partly filled 5f shell has several states in r²SCAN, and a calculation can end in one that is up to 0.1 eV per atom above the lowest, with another gap and another ranking of the magnetic orders.", "The moments on protactinium are the spins alone, without the orbital moment, which opposes the spin and is usually as large or larger. The real moments on protactinium, and their order, may be quite different, or they may vanish.", "r²SCAN puts the filled 5f levels of protactinium too high and the empty ones too low, so the real gap may be much wider than r²SCAN's, as it was by 1.5 to 2 eV in our tests of three dioxides.", "With spin–orbit coupling a gap in r²SCAN+rVV10 is usually too narrow, so it needn't be nearer the real one than the gap without."], "caution": "Some of these results are doubtful; see the notes after them.", "values": {"magnetic_order": "ferromagnetic", "kind_of_order_is_decided_in_this_method": false, "net_moment_μB_per_formula_unit": 1.0, "magnetisation_T": 0.036, "site_moments_μB": {"Pa": 1.03}, "with_spin_orbit": {"sizes_of_spin_moments_μB": {"Pa": 0.95}, "net_spin_moment_μB_per_formula_unit": 0.94}, "without_it_on_the_same_k_points": {"sizes_of_spin_moments_μB": {"Pa": 1.03}, "net_spin_moment_μB_per_formula_unit": 1.0}, "list_of_orders": [{"order": "spins opposed in half of the Pa–Pa pairs at 7.33 Å and none at 7.38 Å", "energy_meV_per_magnetic_atom": -0.3}, {"order": "spins opposed in half of the Pa–Pa pairs at 7.33 Å and half at 7.38 Å", "energy_meV_per_magnetic_atom": -0.3}, {"order": "spins opposed in half of the Pa–Pa pairs at 7.33 Å and all at 7.38 Å", "energy_meV_per_magnetic_atom": -0.2}, {"order": "spins opposed in all of the Pa–Pa pairs at 7.33 Å and half at 7.38 Å", "energy_meV_per_magnetic_atom": 0.0}, {"order": "parallel spins", "energy_meV_per_magnetic_atom": 0}]}, "structure": {"cell": {"a": 7.326, "b": 12.808, "c": 7.331, "beta": 109.48}, "sites": [["Mg", "2a", 0, 0, 0], ["Pa", "2d", 0, 0.5, 0.5], ["I", "4i", 0.2514, 0, 0.7517], ["I", "8j", 0.2369, 0.1635, 0.2402]], "relaxed_in": "r²SCAN+rVV10", "starting_structure": "a calculated one from the Alexandria database"}, "ground_state": {"method": "r²SCAN+rVV10", "program": "dft", "energy_above_hull_meV_per_atom": 33}, "notes_on_the_results": {"notes": ["By their coarse meshes of k-points, the list's energies can be several meV off.", "The magnetic order is undecided, since the lowest states are too close to rank with confidence. One of them has opposed spins and no net moment, and the values are for another. The spins lie 7.3 Å or more apart and hardly couple, so they would be paramagnetic at all but the lowest temperatures.", "No state is clearly lower than this one, of those found from 11 collinear starts. The list's distances and energies, per Pa, are from rougher runs with fewer k-points, on the structure relaxed from parallel spins. With the full k-points, and relaxed only where that promised a gain, the best other state lies 0.3 meV per Pa lower. That is so slight that parallel spins are shown by convention. In the rougher runs, an opposed order at −0.2 meV per Pa has a gap in r²SCAN+rVV10 that is 0.07 eV wider than parallel spins'. The list leaves out further states, from 0.0 up."]}}